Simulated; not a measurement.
{"formula": "CaTi3(BO3)4", "space_group": "C2", "property": "band gap and magnetic moments under pressure", "method": {"name": "r²SCAN+U (U = 1.4 eV on Ti), from cells of slightly less and more volume with the shape and atoms relaxed, at 0 K", "program": "dft", "known_error": "In our tests of r²SCAN on nine mostly stiff crystals without moments, the gap's dE/d ln V was on average 1.0 eV from the measured one and its dE/dP 7 meV per GPa, though a soft crystal's error per GPa can be many times that, and those tests say nothing of a magnet's slopes."}, "notes": ["The remaining notes are on the crystal's structure and ground state.", "r²SCAN+U can choose the wrong magnetic order, or give one to a crystal that really has none.", "A U can give moments to a compound with one d electron that really has none, as it does the metal SrVO₃, and VO₂, whose ions really pair.", "With a U, an order of the d orbitals can distort a crystal far more than it really does."], "caution": "Some of these results are doubtful; see the notes after them.", "values": {"gap_slope_with_pressure_meV_per_GPa": null, "gap_slope_with_log_volume_eV": null, "least_direct_gap_slope_with_log_volume_eV": null, "log_moment_slope_with_log_volume": null, "hydrostatic_bulk_modulus_GPa": null}, "structure": {"cell": {"a": 7.598, "b": 9.569, "c": 6.117, "beta": 112.7}, "sites": [["Ca", "2a", 0, 0, 0], ["Ti", "2a", 0, 0.4435, 0], ["Ti", "4c", 0.2248, 0.7671, 0.5489], ["B", "2b", 0, 0.0457, 0.5], ["B", "2b", 0, 0.4917, 0.5], ["B", "4c", 0.2197, 0.72, 0.0553], ["O", "2b", 0, 0.6331, 0.5], ["O", "2b", 0, 0.9013, 0.5], ["O", "4c", 0.0592, 0.4198, 0.3442], ["O", "4c", 0.0865, 0.1126, 0.3708], ["O", "4c", 0.1702, 0.7973, 0.2076], ["O", "4c", 0.193, 0.5763, 0.0296], ["O", "4c", 0.1973, 0.2854, 0.0829]], "relaxed_in": "r²SCAN+U (U = 1.4 eV on Ti)", "starting_structure": "a calculated one from the Alexandria database"}, "ground_state": {"method": "r²SCAN+U", "program": "dft", "energy_above_hull_meV_per_atom": 13, "band_gap_eV": 0.73, "magnetic_order": "antiferromagnetic", "kind_of_order_is_decided_in_this_method": false}, "notes_on_the_results": {"notes": ["Under pressure the cell's shape doesn't follow smoothly, so the numbers that follow may be far off, and don't count as results. With 2% less and more volume (steps of 0.02 in ln V), and the shape and atoms relaxed, in the same magnetic order, the pressure changes by +3.21 and −2.99 GPa, which is a bulk modulus of 155 GPa. Each 1% of volume changes a by 0.38%, b by 0.27% and c by 0.14%, and the angles too. The r²SCAN+U gap changes by −3 meV when squeezed and by +14 meV when stretched. Those make no single slope. The squeezed side alone gives a dE/d ln V of 0.16 eV and the stretched side 0.71, and neither counts as a result. The least direct gap changes by 0 meV when squeezed and by +11 meV when stretched. Those make no single slope. The squeezed side alone gives a dE/d ln V of 0.01 eV and the stretched side 0.56, and neither counts as a result. The integral of the spin density's size, which is 0.11 μB per atom, changes by −0.45% when squeezed and by +0.34% when stretched, so d ln m/d ln V is 0.20.", "Its elastic constants didn't settle whether the structure is mechanically stable, and these results are for it with its symmetry kept.", "The remaining notes are on the crystal's structure and ground state.", "The crystal's relaxation began in space group R32 with 20 atoms in the primitive cell, and didn't keep that symmetry.", "Against the structure on which the magnetic orders were first compared, the lowest one's relaxation shifts atoms by up to 0.10 Å."]}, "run_times": {"this_property": ["r²SCAN+U relaxation in a fixed cell, 9 runs (40 atoms, 108 k-points, spin-polarised): from 3.3 min (5 steps) to 10 min (10 steps) on 16 vCPUs (Intel Xeon), summing to 54 min.", "r²SCAN+U single point with band energies, 3 runs (40 atoms, 108 k-points, spin-polarised): from 82 s (bands at 52 k-points) to 1.7 min (bands at 51 k-points) on 16 vCPUs (Intel Xeon), summing to 4.8 min.", "Together these used 16 vCPU-hours."]}}